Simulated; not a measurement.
{"property": "migration barrier of a dopant or an impurity", "host": "ZnTe", "host_structure": "zinc-blende", "guest": "In", "defect": "interstitial In", "charge": 1, "unpaired_electrons": 0, "choice_of_charge": "A rough first look in r²SCAN tried the charges +3 and +1. This one was taken as the lowest of those over part of the gap. It needn't be the stable one at a given Fermi level.", "definition": "The highest point of the lowest path that was found on which the guest can travel without end in at least one direction, counted from the defect's lowest form (a form is a relaxed local minimum), at a fixed charge and spin. As for diffusion in equilibrium, the path needn't pass through that form, though a guest that starts there has to get out of it first. The guest may take a host atom's site while that atom stays beside it (within 3.3 Å for the lowest form, unless the path has a lower one, and about 4.7 Å on the way, or 0.3 Å more in the larger cell). It leaves out the energy to form the defect, and any trapping at others.", "method": "Plane-wave PAW DFT in our DFT code, on the host's r²SCAN lattice, with the supercell fixed and all atoms free. Forms were relaxed from many starts and joined by climbing-image elastic bands, in r²SCAN at 420 eV, in 64 sites with 2×2×2 k-points. The search then went on from its low forms and hops in 128 sites with one mean-value k-point. In all it took 49 relaxations and 31 bands in r²SCAN. r²SCAN's barrier is from single points on the deciding structures, at 520 eV with 2×2×2 k-points. HSE06's adds to each of those the change from r²SCAN to HSE06 in the 64-site cell, where both relaxed the forms and the bands. HSE06 had no search of its own. The barrier has no spin polarisation. Single points at 420 eV, with the searches' k-points, then tested the lowest form and the highest saddle against r²SCAN's triplet and, if that lay under 2.5 eV above, against a start with opposite spins. Warnings about magnetism can come from those. A charged cell has a uniform background, and no correction, which would nearly cancel in a barrier. There is no zero-point, thermal, spin–orbit or added dispersion term.", "known_errors": "Against measured barriers of interstitials, r²SCAN missed 13 in covalent semiconductors, mostly silicon, by 0.11 eV on average (at worst 0.75 too low); 5 of H, Li and He in TiO₂, SnO₂ and In₂O₃ by 0.42 eV on average (at worst 1.15 too low); and 10 loosely measured ones, most in nitrides, by 0.43 eV on average (at worst 1.15 too low). HSE06 did about as well. None was of a halogen or in HfO₂, ZrO₂ or Al₂O₃, and a measured barrier can include trapping or be along a harder direction. The search can miss a lower form or path. A second one, with other random starts and twice the effort, moved 3 of 97 barriers by over 0.1 eV. VASP, on the same structures, came within 0.02 eV of 18 r²SCAN barriers of closed-shell defects in hosts with a gap, on average, and 0.11 at worst.", "doubts": ["Some of these results are doubtful; see the notes after them."], "migration_barrier_eV": {"r2SCAN": 0.89, "HSE06": 0.87}, "r2SCAN_barrier_is_for_travel": "in all three dimensions", "directions": {"about": "These are r²SCAN's as relaxed, and those by extent count from form A. Directions and planes are in the conventional cell, and stand for their equivalents, which together may span more dimensions than one path does. All but the lowest had a lighter search, and so are upper bounds.", "r2SCAN_barriers_by_extent_of_travel_eV": {"in all three dimensions": 0.9}}, "path": {"about": "Structures and energies here are r²SCAN's as relaxed, before the final single points, and energies count from form A. A letter stands for all of a form's copies by symmetry, and a hop may be taken either way. Up to five of the lowest forms are listed, with those on the path. Other atoms than those named may lie well off their sites.", "forms": {"A": {"r2SCAN_energy_eV": 0.0, "is": "In between the sites. Nearest to the guest are 4 Zn at 2.82 Å and 6 Te at 3.17 to 3.18 Å."}, "B": {"r2SCAN_energy_eV": 0.3, "is": "In 0.5 Å from a site of Zn, with a displaced Zn atom 2.6 Å from it. Nearest to the guest are 1 Zn at 2.58 Å and 4 Te at 2.86 to 2.98 Å."}, "C": {"r2SCAN_energy_eV": 0.74, "is": "In between the sites. Nearest to the guest are 4 Te at 2.90 to 2.92 Å and 6 Zn at 3.11 to 3.19 Å."}}, "hops": [{"hop": 1, "between": ["A", "A"], "largest_moves": "In by 4.3 Å", "r2SCAN_energies_along_it_eV": [0.0, 0.17, 0.43, 0.75, 0.9, 0.9, 0.83, 0.53, 0.29, 0.11, 0.0], "is_the_highest": true}], "a_sequence_of_hops_that_repeats": [1], "at_the_highest_saddle": "Nearest to the guest are 1 Zn at 2.59 Å, 1 Te at 2.74 Å, 1 Zn at 3.05 Å and 1 Te at 3.14 Å."}, "r2SCAN_as_relaxed_by_sites_in_the_supercell_eV": {"64": 0.91, "128": 0.9, "64, for the larger cell's form and saddle": 0.91}, "structures": {"about": "The cells are the host's r²SCAN ones. The atoms are those within 4.5 Å of the guest, in Å from it, as r²SCAN relaxed them. The saddle needn't lie beside the lowest form.", "space_group": "F-43m (216)", "conventional_cell_ang": [[6.114, 0.0, 0.0], [0.0, 6.114, 0.0], [0.0, 0.0, 6.114]], "supercell_ang": [[0.0, 12.227, 12.227], [12.227, 0.0, 12.227], [12.227, 12.227, 0.0]], "lowest_form": ["In 0.00 0.00 0.00", "Zn -1.62 -1.63 -1.63", "Zn -1.62 1.63 1.63", "Zn 1.63 -1.63 1.62", "Zn 1.64 1.62 -1.62", "Te -3.17 0.00 0.00", "Te 0.01 3.17 0.01", "Te 0.00 0.01 3.17", "Te 0.00 -3.18 -0.01", "Te 0.01 0.00 -3.18", "Te 3.18 0.00 0.00"], "highest_saddle": ["In 0.00 0.00 0.00", "Zn -1.14 0.69 -2.22", "Te 1.68 -2.16 0.18", "Zn 2.75 0.09 1.31", "Te 0.86 1.67 2.52", "Te -2.57 2.05 -0.49", "Zn -0.59 -3.10 1.24", "Te -2.14 -1.31 2.50", "Zn -0.76 3.31 1.04", "Zn -3.78 0.24 1.04", "Te 0.86 1.74 -3.50", "Zn -0.64 0.15 4.14", "Te -2.18 -1.34 -3.44", "Te 3.94 1.67 -0.43", "Zn 2.39 3.23 -1.93"]}, "notes_on_the_results": {"doubts": ["The lowest form's or the saddle's largest moves, in the smaller cell and then in HSE06, add up to over 0.8 Å, so HSE06's value is less sure."]}, "warnings_in_any_run_including_those_set_aside": {"cutoff_below_recommended": "The cutoff of 420 eV is below the recommended 500 eV.", "neb_end_point": "The last end point is at least 0.727 eV higher than another geometry on the same side of the energy maximum, so the barrier from this end point is underestimated.", "lost_moment": "An atom or the cell lost its initial magnetic moment."}, "run_times": ["a first look at one charge, with several r²SCAN relaxations side by side, in our DFT code (65 atoms): 1,071 s on 16 vCPUs (AMD EPYC).", "a stretch of the search, which is many r²SCAN relaxations and elastic bands, in our DFT code, 4 runs (65 to 129 atoms): 3,742 to 6,363 s each on 16 vCPUs (AMD EPYC).", "r²SCAN single point, in our DFT code, 2 runs (65 atoms): 94 to 98 s each on 16 vCPUs (AMD EPYC).", "r²SCAN single point, at the higher cutoff and on the finer mesh, in our DFT code, 3 runs (129 atoms): 239 to 258 s each on 16 vCPUs (AMD EPYC).", "relaxations in r²SCAN and then in HSE06, in our DFT code (65 atoms): 436 s on 16 vCPUs (AMD EPYC).", "elastic bands in r²SCAN and then in HSE06, with their ends' relaxations, in our DFT code, 2 runs (65 atoms): 1,176 to 1,236 s each on 32 vCPUs (AMD EPYC).", "HSE06 single point, in our DFT code (65 atoms): 363 s on 16 vCPUs (AMD EPYC).", "r²SCAN single points that test a closed shell against spin-polarised states, in our DFT code (129 atoms): 687 s on 16 vCPUs (AMD EPYC).", "r²SCAN and HSE06 single points that test a closed shell against spin-polarised states, in our DFT code, 2 runs (65 atoms): 1,508 to 2,030 s each on 16 vCPUs (AMD EPYC)."]}